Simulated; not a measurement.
{"formula": "Cs4OIBr", "space_group": "P2_1/m", "property": "Bader charges", "method": {"name": "r²SCAN+rVV10, with Bader's analysis of the density", "program": "our DFT code", "known_error": "In our tests on over 100 crystals, our DFT code's and VASP's mean charges of an element differed by 0.01 e in the median, and by about 0.3 e at most, in perchlorates, where our DFT code's match a calculation with all the electrons."}, "notes": ["A Bader charge is not an oxidation state: in a salt it's usually smaller, and in an alloy it also counts how the atoms share the space.", "Our own script averages the atoms' charges, and gives any maximum of the density on a bond between two like atoms of a non-metal or metalloid to those atoms.", "The values leave out spin–orbit coupling.", "The remaining notes are on the crystal's structure and ground state.", "The gap in r²SCAN+rVV10 is typically 20 to 30% too narrow, by our tests."], "caution": "The crystal's structure or ground state is in some doubt; see the notes after the results.", "values": {"mean_charges_e": {"Cs": 0.77, "O": -1.42, "I": -0.83, "Br": -0.83}, "mean_basin_volumes_Å3": {"Cs": 41.7, "O": 21.3, "I": 63.5, "Br": 45.7}}, "structure": {"cell": {"a": 7.207, "b": 7.861, "c": 11.504, "beta": 114.08}, "sites": [["Cs", "2e", 0.1356, 0.25, 0.4584], ["Cs", "2e", 0.1257, 0.25, 0.8521], ["Cs", "4f", 0.5677, -0.0035, 0.7636], ["O", "2e", 0.3217, 0.25, 0.7098], ["I", "2e", 0.7919, 0.25, 0.0874], ["Br", "2e", 0.6951, 0.25, 0.5334]], "relaxed_in": "r²SCAN+rVV10", "starting_structure": "a calculated one from the Alexandria database"}, "ground_state": {"method": "r²SCAN+rVV10", "program": "our DFT code", "energy_above_hull_meV_per_atom": 78, "magnetic_order": "none"}, "notes_on_the_results": {"notes": ["The remaining notes are on the crystal's structure and ground state.", "The crystal's relaxation moved far from the starting structure."]}, "run_times": {"this_property": ["Our DFT code, r²SCAN+rVV10 single point with Bader charges (14 atoms, 72 k-points): 25 s on 16 vCPUs (Intel Xeon)."]}}